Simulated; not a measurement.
{"formula": "Hf3Zr", "space_group": "Imm2", "property": "electric field gradients and quadrupole couplings", "method": {"name": "r²SCAN", "program": "dft", "known_error": "In our tests on 74 crystals, 83 quadrupole couplings of various elements lay typically 10% from the measured ones, and within 25% four times in five, though small ones can be far off."}, "notes": ["The gradients are for atoms at rest. Vzz is the tensor's principal value of largest size. A coupling is the size of eQVzz/h, for the isotope's tabulated quadrupole moment Q (Stone, IAEA, INDC(NDS)-0833, 2021). A site's number counts its element's sites in the structure's order.", "Spin–orbit coupling is left out, which can move the gradients at and beside Hf. In our tests it moved some heavy elements' by next to nothing, and Bi's in Bi₂Se₃ by over half."], "caution": "Some of these results are doubtful; see the notes after them.", "structure": {"cell": {"a": 3.209, "b": 10.147, "c": 5.563}, "sites": [["Hf", "2a", 0, 0, 0], ["Hf", "4d", 0, 0.2512, 0.3319], ["Zr", "2b", 0, 0.5, 0.9979]], "relaxed_in": "r²SCAN", "starting_structure": "a calculated one from the Alexandria database"}, "values": {"sites": {"Hf1": {"Vzz_1e21_V_per_m2": 7.86, "asymmetry": 0.07, "Vzz_axis": "along b", "isotope": "177Hf", "quadrupole_coupling_size_MHz": 640, "highest_NQR_line_MHz": 137}, "Hf2": {"Vzz_1e21_V_per_m2": 10.3, "asymmetry": 0.01, "Vzz_axis": "along b", "isotope": "177Hf", "quadrupole_coupling_size_MHz": 843, "highest_NQR_line_MHz": 181}, "Zr": {"Vzz_1e21_V_per_m2": 4.2, "asymmetry": 0.05, "isotope": "91Zr", "quadrupole_coupling_size_MHz": 17.9, "highest_NQR_line_MHz": 5.36}}}, "ground_state": {"method": "r²SCAN", "program": "dft", "energy_above_hull_meV_per_atom": 18, "magnetic_order": "none"}, "notes_on_the_results": {"notes": ["At Zr, a coarser mesh of k-points may change the gradient by up to a quarter, or by 0.04 × 10²¹ V/m² where it is small."]}, "run_times": {"this_property": ["r²SCAN single point with electric field gradients, 2 runs (4 atoms): 28 s (4,320 k-points) and 65 s (12,288 k-points) on 16 vCPUs (AMD EPYC)."]}}